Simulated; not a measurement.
{"formula": "EuTl3", "space_group": "P6_3/mmc", "property": "magnetic ordering temperature, exchange couplings and magnons", "method": {"name": "r²SCAN+U (U = 5.4 eV on Eu) linear response, with a classical Monte Carlo", "program": "The DFT code and UppASD 6.0.2"}, "notes": ["These values belong to the calculated collinear order, which may well not be the real one, and another order would have others.", "The spins are turned slightly, with all the electrons free to relax, and the energy is mapped on E = −Σ J e·e over pairs of unit vectors, so a positive J favours parallel spins.", "The model leaves out anisotropy, which can hold a collinear order against a small gain.", "The Curie–Weiss temperature is much rougher than an ordering temperature, and can have the wrong sign where couplings compete.", "A coupling's neighbours are the number of such pairs that an atom of its first site has, on average.", "The values leave out spin–orbit coupling.", "The remaining notes are on the crystal's structure and ground state.", "A real form can lie above another if it is made at high pressure or temperature. DFT can also misrank two forms, as r²SCAN puts rutile above anatase, and hcp Co above bcc.", "r²SCAN puts Eu's filled 4f levels too high, which narrows the gap of a compound of divalent Eu or closes it, and its volume can be 5% too small.", "r²SCAN can choose the wrong magnetic order in a metal."], "caution": "Some of these results are doubtful; see the notes after them.", "values": {"neel_temperature_K": null, "mean_field_temperature_K": null, "curie_weiss_temperature_K": -66, "model_keeps_the_order": false, "magnon_bandwidth_meV": null, "mean_spins_with_what_they_induce_μB": {"Eu": 7.21}, "chief_couplings": [{"pair": "Eu–Eu", "distance_Å": 4.87, "neighbours": 6, "spins": "67% opposed", "J_meV": -0.82}, {"pair": "Eu–Eu", "distance_Å": 5.31, "neighbours": 2, "spins": "parallel", "J_meV": -1.13}, {"pair": "Eu–Eu", "distance_Å": 7.06, "neighbours": 6, "spins": "67% opposed", "J_meV": -0.69}, {"pair": "Eu–Eu", "distance_Å": 8.58, "neighbours": 6, "spins": "parallel", "J_meV": -0.22}, {"pair": "Eu–Eu", "distance_Å": 8.84, "neighbours": 12, "spins": "67% opposed", "J_meV": -0.07}, {"pair": "Eu–Eu", "distance_Å": 8.95, "neighbours": 6, "spins": "67% opposed", "J_meV": -0.56}, {"pair": "Eu–Eu", "distance_Å": 15.59, "neighbours": 6, "spins": "parallel", "J_meV": 0.25}]}, "structure": {"cell": {"a": 7.062, "c": 5.314}, "sites": [["Eu", "2c", "1/3", "2/3", 0.25], ["Tl", "6h", 0.838, 0.676, 0.25]], "relaxed_in": "r²SCAN", "starting_structure": "a calculated one from the Materials Project"}, "ground_state": {"method": "r²SCAN", "program": "dft", "energy_above_hull_meV_per_atom": 8, "magnetic_order": "antiferromagnetic"}, "notes_on_the_results": {"notes": ["Europium's couplings are weak, so they can be sensitive to the PAW data, to the U, and to the orbitals on which that acts, which here are orthogonalised pseudo-atomic ones.", "In this calculation it is a metal.", "All of one atom's couplings add up to: Eu +2.09 meV. In such a sum each counts as positive where it favours this order. The model fades them out between 12 and 24 Å, and each sum is of the faded ones, though the chief couplings are given whole. Couplings that aren't listed change these sums markedly. Pairs that the crystal's symmetry relates have different couplings in this order, which no Heisenberg model on a rigid lattice would give. One cause may be that the order strains the cell, so that the pairs' lengths differ from those listed by up to 0.02 Å. The couplings are therefore averaged, and then add up to: Eu +1.56 meV. In the model, parallel spins lie 9.3 meV per spin above this order, with the structure held.", "Cooled in UppASD, the model ends in a spiral or canted state, 1.0 meV per spin below this order. That gain is 57.2% of the cooled state's energy. In that state the Eu–Eu pairs at 4.87 Å that are parallel in this order have a mean cosine of −1.00, and the Eu–Eu pairs at 7.06 Å that are opposed in this order have a mean cosine of +0.26. That is for the averaged couplings. With those that were calculated, a small turn lowers this order's energy markedly, so a canted state or another order may lie lower.", "In a classical Monte Carlo (UppASD) the cooled state orders at 6.0 K, against 14 K in mean field. Since that state isn't the collinear order that was calculated, neither of its temperatures is given as a value. Couplings from small turns may not hold so far from the calculated order, so they suggest only that turning some spins would lower it.", "The response is on a k-mesh of 216 points, with a smearing of 0.1 eV.", "A metal's distant couplings converge slowly. In our test on 142 metals of up to 16 atoms, by the force theorem, a k-mesh 1.5 times as fine, with the couplings faded out by 36 Å, changed the mean-field temperature by a median 1%. It changed those stiffnesses and magnon speeds that we would give as values by a median 3%, and one in ten by over 14%, and it reversed the order's stability against small turns in 9 of the metals.", "The remaining notes are on the crystal's structure and ground state.", "The crystal lies 8 meV per atom above another structure of this formula, one from the Materials Project in space group Pm-3m.", "In its magnetic order, a distortion strains the crystal by up to 0.2% and shifts atoms by up to 0.01 Å, which is averaged out in the structure that is given."]}, "run_times": {"this_property": ["r²SCAN+U single point (16 atoms, 36 k-points, spin-polarised, light settings): 21 s on 4 vCPUs (AMD EPYC).", "r²SCAN+U single point with exchange couplings (16 atoms, 216 k-points, spin-polarised): 22 min on 16 vCPUs (Intel Xeon).", "UppASD, classical Heisenberg Monte Carlo temperature scan with the model's ground state (4 spins and 964 couplings per cell, supercells of some thousands of spins): 5.2 min on 2 vCPUs (AMD EPYC).", "Together these used 6.0 vCPU-hours."]}}